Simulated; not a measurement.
{"material": "amorphous SiO₂/largely crystalline HfO₂ with an oxide layer of 75% V and 25% La", "family": "dipole layers between amorphous silica and largely crystalline hafnia", "design": {"dopant": "La", "codopant": "V", "share": 75}, "added_cations_1e14_per_cm2": {"La": 1.81, "V": 5.44}, "method": "Learned potentials made this structure. NEP89 quenched the two films, and PET-MAD relaxed them, and then, with every mass set to 25 u, melted the middle of the stack at 5000 K, held it at 3200 K for 4.5 ps, cooled it to 1400 K in 9 ps and then to 100 K, and relaxed it. r²SCAN at 500 eV (PAW, Γ point, dipole correction) then relaxed it for up to 12 steps, towards 0.12 eV/Å. Atoms tagged 0 stayed where the potentials put them, and those tagged 2 moved as one body. The undoped stacks' and crystalline oxides' values were calculated beforehand in the DFT code, with the same PAW files. A threshold shift is the vacuum step of a blank, which is the same stack with a layer of HfO₂, less this stack's.", "check_against_measurements": "This method missed its check: for six elements, differences between mean shifts were 0.32 V off, where 0.25 was allowed and predicting no change gives 0.44. That supports a large change's direction, and not its size. The other quantities are unchecked. No measured shift was compared for V.", "limits": "There is no silicon channel, gate metal or fixed charge, and the layer was put at the interface by hand. The potentials have no explicit long-range electrostatics. PET-MAD's energies favour large dipoles more than r²SCAN's do, so it probably exaggerates differences between layers. The slab's free faces can set its gap. The melt's height is fixed by an assumed volume for each oxide, which the added thickness mostly repeats.", "note": "This is one small glass. Its step scatters from glass to glass by 0.6 to 1.2 V, depending on the layer, so only the mean of many is a prediction. A state's shares are as the DFT code divides it among the atoms, and another division would give other shares.", "zero_of_the_shifts": "The blank only adds HfO₂ to HfO₂, which should shift nothing, yet its vacuum step lies 0.26 ± 0.05 V from that of the stack with no layer, for an unknown cause. So the zero of these shifts is unsure by about that much, and those from the blank were mostly more negative than the measured ones.", "threshold_shift_of_all_cells_V": {"mean": -0.343, "standard_error": 0.073, "cells": 127, "mean_from_the_stack_with_no_layer": -0.077}, "r2SCAN": {"vacuum_step_hafnia_less_silica_eV": -0.962, "slab_gap_eV": 2.322, "highest_filled_state_shares": {"O": 0.95, "Si": 0.0, "Hf": 0.05, "V": 0.0, "La": 0.0}, "lowest_empty_state_shares": {"O": 0.26, "Si": 0.0, "Hf": 0.03, "V": 0.71, "La": 0.0}, "threshold_shift_V": -0.314, "largest_force_left_eV_per_angstrom": 0.582, "dopants": {"La": {"effective_coordination_number": 5.39, "oxygen_bond_angstrom": 2.431, "share_of_its_oxygens_on_Si": 0.38, "share_of_its_oxygens_on_Hf": 0.46}, "V": {"effective_coordination_number": 3.82, "oxygen_bond_angstrom": 1.727, "share_of_its_oxygens_on_Si": 0.12, "share_of_its_oxygens_on_Hf": 0.67}}, "Si_O_Si_bridges": 46, "oxygens_on_one_Si": 5, "O_O_bonds": 0}, "structure_from_the_learned_potentials": {"cell_angstrom": [10.5, 10.5, 30.0], "elements": "O O O O O O Si O Si Si Si O O O O O Si Si Si O O O O O O Si Si Si O O O Si O O O O Si O O O O Si O O O O Si Si O O Si Si O O Si O O O O O Si Si Si Si O O O Si O O O Si O O Hf O O Hf Hf Hf O O O Hf O O O O Hf O O O Hf O O Hf O O O O Hf O Hf O O Hf O O O O O O Hf Hf Hf O Hf Hf O O O Hf Hf O Hf O O O Hf O Hf O O O O O O O O Hf Hf O O Hf O V O O O O O La O V O V O V V O O O O O O V O La O O", "tags": "01000110010010111010110110011101111010000110111101110000110000011010101022221112112112212212212122211122122221112211111112221112121121212122221111111111111111111111111111", "positions_angstrom": [[2.609, 7.785, 8.301], [5.858, 5.635, 11.528], [5.663, 5.964, 8.518], [4.306, 8.141, 6.353], [8.296, 1.01, 6.19], [6.897, 8.308, 11.76], [7.884, 2.028, 11.837], [8.242, 5.737, 7.513], [5.286, 4.387, 8.452], [10.477, 3.369, 12.203], [10.488, 8.053, 6.467], [6.395, 3.799, 7.443], [2.298, 3.245, 9.812], [2.153, 3.563, 5.733], [5.69, 3.704, 9.815], [8.509, 9.771, 10.17], [3.382, 2.333, 10.579], [8.825, 5.439, 6.027], [1.274, 7.355, 9.121], [3.838, 4.085, 7.79], [4.243, 1.584, 9.429], [4.104, 3.353, 11.664], [0.274, 1.742, 6.023], [6.627, 3.023, 12.086], [3.287, 8.335, 12.645], [6.728, 1.001, 6.52], [0.624, 3.317, 6.267], [1.731, 8.332, 12.129], [7.685, 6.754, 9.858], [8.443, 1.859, 10.302], [6.477, 1.127, 8.148], [5.385, 0.488, 9.161], [1.791, 3.347, 15.681], [5.988, 0.026, 10.575], [2.768, 1.057, 11.369], [6.797, 8.0, 7.537], [1.019, 4.124, 9.364], [1.538, 8.068, 5.949], [9.853, 0.628, 8.217], [2.889, 5.972, 6.278], [6.051, 10.086, 6.096], [1.282, 5.788, 13.783], [0.262, 0.665, 10.54], [4.785, 4.361, 5.373], [1.181, 9.824, 12.571], [1.225, 5.74, 9.376], [1.251, 0.74, 11.791], [9.36, 0.601, 9.749], [9.567, 6.902, 5.729], [0.006, 3.773, 10.624], [7.27, 9.805, 11.255], [7.18, 6.689, 11.42], [9.976, 4.324, 5.697], [4.895, 9.647, 8.418], [7.15, 6.618, 8.33], [6.222, 2.207, 5.536], [5.094, 7.981, 15.02], [1.4, 8.129, 10.545], [7.487, 4.775, 5.264], [0.604, 3.731, 7.821], [3.409, 4.463, 6.256], [5.507, 8.925, 7.099], [6.265, 3.812, 5.822], [5.571, 4.038, 11.381], [2.836, 5.302, 13.734], [0.049, 7.833, 8.119], [8.987, 2.9, 12.683], [2.859, 7.511, 6.718], [8.216, 6.082, 12.456], [9.984, 9.557, 6.118], [5.408, 6.886, 19.862], [9.77, 0.587, 6.61], [8.786, 3.615, 22.722], [1.793, 8.866, 22.729], [7.036, 10.279, 23.207], [3.536, 1.22, 24.736], [6.615, 6.537, 17.599], [8.349, 3.061, 17.413], [5.235, 3.519, 20.661], [5.288, 2.367, 24.31], [8.946, 2.236, 19.231], [3.529, 4.847, 20.979], [3.542, 8.911, 24.687], [2.703, 0.963, 19.253], [6.959, 3.758, 16.142], [1.789, 6.144, 22.919], [7.039, 6.47, 24.731], [2.068, 4.276, 18.712], [7.038, 5.029, 23.206], [1.789, 3.616, 22.725], [6.946, 4.926, 21.04], [5.291, 3.613, 22.723], [3.538, 10.279, 23.211], [2.784, 7.38, 20.296], [8.788, 8.864, 22.725], [9.032, 8.897, 20.633], [0.04, 6.47, 24.734], [5.287, 0.892, 22.922], [7.038, 1.221, 24.732], [6.88, 2.315, 20.76], [1.756, 3.608, 20.61], [3.176, 9.817, 18.088], [8.787, 2.367, 24.307], [3.54, 3.662, 24.681], [0.814, 6.055, 15.285], [1.79, 7.615, 24.311], [1.789, 0.894, 22.921], [0.038, 1.222, 24.734], [3.54, 6.468, 24.732], [7.98, 4.615, 18.842], [3.949, 7.553, 17.894], [1.074, 0.98, 17.74], [0.038, 10.28, 23.21], [3.539, 5.029, 23.206], [7.251, 0.776, 19.458], [2.512, 8.904, 15.38], [5.16, 3.215, 17.107], [3.46, 5.853, 18.934], [6.893, 9.17, 16.775], [1.189, 1.85, 20.166], [3.156, 9.977, 20.714], [5.289, 7.616, 24.307], [1.788, 2.366, 24.31], [0.038, 8.912, 24.685], [4.383, 8.795, 19.516], [1.718, 6.479, 17.78], [3.987, 5.039, 16.493], [8.788, 0.891, 22.919], [1.086, 4.73, 16.81], [5.287, 8.864, 22.723], [1.983, 8.38, 17.32], [7.45, 10.052, 21.083], [5.289, 6.141, 22.917], [3.743, 2.284, 20.385], [7.036, 8.912, 24.682], [6.545, 2.058, 17.998], [7.038, 3.663, 24.684], [0.993, 8.903, 19.109], [0.035, 3.663, 24.681], [0.038, 5.031, 23.207], [8.789, 7.616, 24.31], [8.789, 6.143, 22.92], [0.133, 9.959, 21.168], [8.59, 3.669, 20.577], [7.692, 0.482, 12.362], [10.081, 0.138, 17.561], [0.3, 4.626, 13.154], [7.753, 7.194, 15.266], [5.535, 5.17, 14.257], [0.13, 7.428, 21.049], [0.878, 2.076, 12.661], [8.156, 5.074, 14.458], [9.148, 1.235, 16.661], [6.49, 7.746, 16.205], [5.066, 4.427, 18.807], [6.911, 6.172, 19.264], [8.916, 10.072, 18.885], [3.832, 8.899, 14.272], [1.417, 8.441, 20.745], [3.698, 1.921, 17.6], [1.016, 7.116, 12.899], [5.643, 10.194, 19.184], [10.449, 4.472, 20.981], [4.202, 10.485, 14.208], [4.427, 2.914, 15.106], [4.102, 4.617, 14.814], [9.689, 4.276, 16.597], [2.575, 1.316, 15.658], [8.081, 7.25, 19.748], [0.102, 9.312, 16.667]]}, "structure_after_r2SCAN": {"cell_angstrom": [10.5, 10.5, 30.0], "elements": "O O O O O O Si O Si Si Si O O O O O Si Si Si O O O O O O Si Si Si O O O Si O O O O Si O O O O Si O O O O Si Si O O Si Si O O Si O O O O O Si Si Si Si O O O Si O O O Si O O Hf O O Hf Hf Hf O O O Hf O O O O Hf O O O Hf O O Hf O O O O Hf O Hf O O Hf O O O O O O Hf Hf Hf O Hf Hf O O O Hf Hf O Hf O O O Hf O Hf O O O O O O O O Hf Hf O O Hf O V O O O O O La O V O V O V V O O O O O O V O La O O", "tags": "01000110010010111010110110011101111010000110111101110000110000011010101022221112112112212212212122211122122221112211111112221112121121212122221111111111111111111111111111", "positions_angstrom": [[2.609, 7.785, 8.301], [5.795, 5.76, 11.375], [5.663, 5.964, 8.518], [4.306, 8.141, 6.353], [8.296, 1.01, 6.19], [6.867, 8.328, 11.753], [7.856, 2.015, 11.732], [8.242, 5.737, 7.513], [5.286, 4.387, 8.452], [10.488, 3.353, 12.197], [10.488, 8.053, 6.467], [6.395, 3.799, 7.443], [2.306, 3.261, 9.791], [2.153, 3.563, 5.733], [5.501, 3.782, 9.897], [8.428, 9.769, 10.109], [3.384, 2.314, 10.515], [8.825, 5.439, 6.027], [1.264, 7.35, 9.102], [3.838, 4.085, 7.79], [4.222, 1.589, 9.34], [4.053, 3.218, 11.712], [0.274, 1.742, 6.023], [6.703, 3.105, 11.985], [3.236, 8.192, 12.418], [6.728, 1.001, 6.52], [0.624, 3.317, 6.267], [1.648, 8.307, 12.072], [7.714, 6.834, 9.818], [8.388, 1.866, 10.198], [6.477, 1.127, 8.148], [5.368, 0.494, 9.14], [1.726, 3.206, 15.297], [5.929, 0.051, 10.577], [2.73, 0.985, 11.209], [6.797, 8.0, 7.537], [1.028, 4.131, 9.355], [1.538, 8.068, 5.949], [9.853, 0.628, 8.217], [2.889, 5.972, 6.278], [6.051, 10.086, 6.096], [1.187, 5.776, 13.69], [0.149, 0.65, 10.586], [4.785, 4.361, 5.373], [1.204, 9.837, 12.568], [1.237, 5.743, 9.374], [1.241, 0.733, 11.728], [9.297, 0.585, 9.714], [9.567, 6.902, 5.729], [0.029, 3.778, 10.631], [7.217, 9.81, 11.225], [7.138, 6.724, 11.347], [9.976, 4.324, 5.697], [4.895, 9.647, 8.418], [7.15, 6.618, 8.33], [6.222, 2.207, 5.536], [5.063, 7.583, 14.725], [1.282, 8.157, 10.506], [7.487, 4.775, 5.264], [0.604, 3.731, 7.821], [3.409, 4.463, 6.256], [5.507, 8.925, 7.099], [6.265, 3.812, 5.822], [5.465, 4.132, 11.53], [2.651, 5.145, 13.362], [0.049, 7.833, 8.119], [9.028, 2.757, 12.61], [2.859, 7.511, 6.718], [8.183, 6.034, 12.316], [9.984, 9.557, 6.118], [5.04, 6.395, 19.469], [9.77, 0.587, 6.61], [8.399, 3.107, 22.252], [1.406, 8.358, 22.259], [6.649, 9.771, 22.738], [3.149, 0.712, 24.266], [6.283, 6.087, 17.215], [8.061, 2.609, 16.936], [4.867, 2.981, 20.194], [4.901, 1.858, 23.84], [8.622, 1.741, 18.746], [3.147, 4.331, 20.564], [3.155, 8.403, 24.218], [2.387, 0.443, 18.73], [6.682, 3.338, 15.683], [1.402, 5.636, 22.45], [6.652, 5.962, 24.262], [1.789, 3.692, 18.276], [6.651, 4.521, 22.736], [1.402, 3.108, 22.255], [6.559, 4.416, 20.553], [4.904, 3.105, 22.253], [3.15, 9.77, 22.741], [2.482, 6.968, 20.011], [8.401, 8.356, 22.256], [8.658, 8.407, 20.165], [-0.348, 5.962, 24.264], [4.9, 0.384, 22.452], [6.651, 0.713, 24.262], [6.506, 1.799, 20.221], [1.39, 3.002, 20.159], [2.807, 9.243, 17.625], [8.4, 1.859, 23.837], [3.152, 3.153, 24.212], [1.017, 6.061, 15.29], [1.403, 7.107, 23.842], [1.402, 0.385, 22.451], [-0.35, 0.713, 24.264], [3.153, 5.96, 24.262], [7.664, 4.123, 18.372], [3.531, 6.956, 17.511], [0.794, 0.522, 17.188], [-0.349, 9.772, 22.74], [3.152, 4.521, 22.736], [6.892, 0.254, 18.913], [2.419, 8.505, 15.029], [4.872, 2.778, 16.618], [3.042, 5.385, 18.726], [6.747, 8.778, 16.609], [0.834, 1.271, 19.645], [2.801, 9.526, 20.265], [4.902, 7.108, 23.838], [1.401, 1.858, 23.84], [-0.35, 8.404, 24.215], [3.999, 8.324, 19.076], [1.253, 5.977, 17.776], [4.072, 4.68, 15.771], [8.401, 0.382, 22.45], [0.799, 4.346, 16.523], [4.9, 8.356, 22.253], [1.624, 7.737, 16.848], [7.088, 9.573, 20.576], [4.902, 5.633, 22.447], [3.35, 1.79, 19.926], [6.649, 8.404, 24.212], [6.256, 1.589, 17.462], [6.651, 3.155, 24.214], [0.694, 8.433, 18.64], [-0.352, 3.155, 24.211], [-0.349, 4.523, 22.737], [8.402, 7.108, 23.841], [8.402, 5.635, 22.45], [-0.236, 9.463, 20.699], [8.228, 3.149, 20.09], [7.66, 0.492, 12.306], [9.793, -0.355, 17.091], [0.098, 4.622, 13.208], [7.735, 6.829, 15.08], [5.323, 4.571, 13.411], [-0.235, 6.939, 20.56], [0.966, 2.091, 12.63], [7.886, 4.702, 14.082], [8.847, 0.732, 16.194], [6.417, 7.367, 15.932], [4.679, 3.948, 18.353], [6.525, 5.665, 18.887], [8.627, 9.579, 18.423], [3.818, 8.598, 14.069], [1.031, 7.994, 20.296], [3.413, 1.446, 17.11], [0.879, 7.135, 12.87], [5.183, 9.813, 18.761], [10.09, 3.912, 20.496], [4.168, 10.19, 14.118], [4.165, 2.442, 14.629], [3.893, 4.138, 14.22], [9.443, 3.822, 16.094], [2.272, 0.981, 15.179], [7.696, 6.735, 19.37], [-0.2, 8.826, 16.187]]}, "run_times": ["melt and quench of 2 cells with the learned potential PET-MAD, 64 runs (170 atoms): 3,049 to 9,246 s each on 4 vCPUs (AMD EPYC).", "r²SCAN relaxation, 128 runs (170 atoms): 120 to 1,245 s each on 16 vCPUs (AMD EPYC, Intel Xeon).", "HSE06 single point, 4 runs (170 atoms): 857 to 1,393 s each on 16 vCPUs (AMD EPYC, Intel Xeon)."]}